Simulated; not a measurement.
{"formula": "Zr5SnSi2", "space_group": "I4/mcm", "property": "Mössbauer parameters", "of": {"nucleus": "119Sn"}, "method": {"name": "r²SCAN", "program": "dft", "known_error": "In our tests its isomer shifts missed 27 measured ones by 0.12 mm/s on average, and its splittings were typically a quarter off, and too large for tin(II)."}, "notes": ["The parameters are for atoms at rest. Velocities are for the γ ray of 23.87 keV. The splitting has the sign of eQVzz, for the excited level's tabulated quadrupole moment Q of −132 mb (Stone, IAEA, INDC(NDS)-0833, 2021).", "The isomer shift is against CaSnO₃ or SnO₂, from the density at the nucleus by a straight line that is fitted to the measured shifts of 27 sites. How well it ranks similar crystals hasn't been tested.", "Spin–orbit coupling is left out, which can move the gradients at and beside Sn. In our tests it moved some heavy elements' by next to nothing, and Bi's in Bi₂Se₃ by over half."], "values": {"sites": {"Sn": {"isomer_shift_mm_per_s": 1.63, "quadrupole_splitting_mm_per_s": -0.32, "Vzz_1e21_V_per_m2": 3.89, "asymmetry": 0, "Vzz_axis": "along c (towards a neighbouring Zr)"}}}, "structure": {"cell": {"a": 7.118, "c": 12.848}, "sites": [["Zr", "4c", 0, 0, 0], ["Zr", "16l", 0.1654, 0.6654, 0.1409], ["Sn", "4a", 0, 0, 0.25], ["Si", "8h", 0.3718, 0.8718, 0]], "relaxed_in": "r²SCAN", "starting_structure": "a calculated one from the Alexandria database"}, "ground_state": {"method": "r²SCAN", "program": "dft", "energy_above_hull_meV_per_atom": 13, "magnetic_order": "none"}, "notes_on_the_results": {"notes": ["By Löwdin's projections, Sn's valence shell holds 1.31 s and 3.28 p electrons, of which the p orbital along the axis of Vzz holds 1.08 electrons, and the two across it 1.10 each on average. These counts move charge from anions to cations, so they compare only between sites with like neighbours, and to about 0.03 electron. In our tests an imbalance of under 0.2 electron followed the gradient poorly. In a few test crystals an s electron was worth about +3.6 mm/s of shift, and a p electron −0.4."]}, "run_times": {"this_property": ["r²SCAN single point with electric field gradients (16 atoms, 600 k-points): 12 s on 16 vCPUs (AMD EPYC).", "r²SCAN single point with electric field gradients (16 atoms, 288 k-points): 23 s on 4 vCPUs (AMD EPYC).", "r²SCAN single point (16 atoms, 288 k-points): 38 s on 4 vCPUs (AMD EPYC).", "Together these used 7.3 vCPU-minutes."]}}